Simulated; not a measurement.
{"material": "ZnO with Be on 25% of the cation sites, as a (0001) film at +2% biaxial strain", "series": ["ZnO with n Be on cation sites, in a cell of 48 formula units, as a film at +2% strain: the number n changes", "ZnO with 12 Be on cation sites, in a cell of 48 formula units, as a film: the strain changes", "ZnO with 12 X on cation sites, in a cell of 48 formula units, as a film at +2% strain: the element X changes"], "method": "Plane-wave PAW DFT in our DFT code, with static nuclei, in a neutral periodic cell of 48 formula units, Zn36Be12O48. Structures were searched with the learned potential PET-MAD, which also proposed the steps, and relaxed on r²SCAN+rVV10's forces at the k-point (¼, ¼, ¼). Values in r²SCAN, PBEsol and LDA are each relaxed again in that functional, on its own lattice, and HSE06's are single points on the r²SCAN+rVV10 structures. Energies, gaps and charges are taken on four k-points that include Γ, after a search for lower electronic states, which also tries spin in the main method, and in the others if the gap is narrow. A gap is between the last filled and the first empty level there, a defect's included. The smooth cutoff is centred at 570 eV, or 510 eV in HSE06. The film is a bulk cell with no surfaces, whose plane is held at this strain from the same composition's stress-free wurtzite phase (positive is tensile). Its height is free. The cations are in one fixed quasi-random arrangement. Coordinations are Hoppe's effective ones, with their weighted bond lengths. The dopants' and vacancies' sites aren't searched again in the reversed state, so it can differ in energy. Uniform reversal is a climbing elastic band on which the columns of atoms along c are held in step. The atoms are otherwise free. A barrier is its top over the starting state. That top wasn't tested for a second unstable direction, so a lower way may lie beside it. The polarisation is half the charge that a reversal moves along c, by Berry phases. Those phases, and the images' and the reversed state's energies, are at (¼, ¼, ¼). The steepest slope is the field along c at which the band's own path would run downhill throughout. Nothing is relaxed in a field, so it only estimates the intrinsic coercive field. Real films switch by nuclei and moving walls, at lower fields. The free path holds no atoms, and its barrier depends on the cell's size. It was searched with PET-MAD, on which its way between the saddles rests. The other methods have only the saddle that is highest in the main one.", "known_errors": ["The checks against measurements give mean differences, for r²SCAN+rVV10 unless another method is named. Our marks were set beforehand. A value's is in brackets, and changes between compositions or stresses have to be within 50% of their size, with 80% going the right way.", "The polarisation, against the remanent one of AlScN, AlBN, AlYN, AlGdN, GaScN and ZnMgO films: 7% off on 15 values (mark 10%); the changes are 37% off; 6 of 6 go the right way. This met our marks.", "The steepest slope of a uniform reversal's energy against its polarisation, in stress-free cells, against alloy films' coercive fields: 4.0 times as large on 9 values (mark 50%). This missed our marks. In clamped AlScN it's 6 times. Films switch by nuclei and moving walls.", "That slope's relative changes, against those of coercive fields: the changes are 39% off; 12 of 14 go the right way. This met our marks.", "Barriers have no measured values. Other dopants weren't checked, nor the effects of vacancies.", "VASP's r²SCAN+rVV10 differs by 1% on 6 barriers (of 228 meV per formula unit on average).", "In undoped crystals, on 24 barriers (of 409 meV per formula unit on average), the differences from the RPA are 3% for r²SCAN+rVV10, 4% for r²SCAN, 8% for PBEsol, 4% for LDA and 2% for HSE06.", "The free path is searched twice, the second time harder, and the lower sound one is kept. ", "Our DFT code warns that the Berry phases' mesh is coarse, but 2×2×4 k-points changed 7 polarisations by 0.2% at most.", "Another quasi-random arrangement of the dopants changed 12 uniform barriers by 4% on average, and 19 meV per formula unit at most."], "starting_state": {"r²SCAN+rVV10": {"a_A": 3.15, "c_A": 4.882, "c_over_a": 1.55, "mean_u": 0.3889, "least_and_most_buckling_of_a_column_A": [0.45, 0.79], "volume_per_cation_site_A3": 20.98, "by_element": {"Zn": {"coordination": 4.0, "bond_A": 1.973, "bader_charge_e": 1.29}, "Be": {"coordination": 3.9, "bond_A": 1.699, "bader_charge_e": 1.76}, "O": {"coordination": 3.4, "bond_A": 1.858, "bader_charge_e": -1.41}}, "mean_stress_in_the_plane_GPa": 5.1}, "gap_eV": {"r²SCAN+rVV10": 2.08, "HSE06": 3.4}}, "uniform_reversal": {"by the layered hexagonal structure": {"motion": "Each buckled layer flattens, and buckles the other way.", "barrier_meV_per_formula_unit": {"r²SCAN+rVV10": 180.1, "r²SCAN": 175.8, "PBEsol": 181.6, "LDA": 198.2, "HSE06": 187.0}, "polarisation_uC_per_cm2": {"r²SCAN+rVV10": 84.5, "r²SCAN": 84.3, "PBEsol": 85.0, "LDA": 87.2}, "steepest_slope_as_a_field_there_and_back_MV_per_cm": {"r²SCAN+rVV10": [25.1, 26.6], "r²SCAN": [24.5, 26.1], "PBEsol": [24.9, 26.3], "LDA": [27.4, 28.8]}, "reversed_state's_energy_meV_per_formula_unit": {"r²SCAN+rVV10": -2.8, "r²SCAN": -2.8, "PBEsol": -2.4, "LDA": -2.4}, "r²SCAN+rVV10": {"anions'_mean_travel_against_the_cations_A": 1.085, "effective_charge_of_an_anion_over_that_travel_e": -2.04, "images": {"charge_switched_uC_per_cm2": [0.0, 3.3, 11.5, 25.9, 44.2, 64.8, 87.2, 107.7, 127.1, 144.5, 158.2, 166.0, 168.9], "energy_meV_per_formula_unit": [0.0, 3.9, 22.9, 67.6, 123.6, 165.3, 180.3, 165.3, 121.8, 64.2, 19.8, 0.9, -2.8], "largest_force_left_eV_per_A": 0.05}}, "top": {"r²SCAN+rVV10": {"a_A": 3.15, "c_A": 4.788, "c_over_a": 1.52, "mean_u": 0.5038, "least_and_most_buckling_of_a_column_A": [-0.03, 0.0], "volume_per_cation_site_A3": 20.58, "by_element": {"Zn": {"coordination": 3.6, "bond_A": 1.939, "bader_charge_e": 1.3}, "Be": {"coordination": 3.0, "bond_A": 1.59, "bader_charge_e": 1.76}, "O": {"coordination": 2.7, "bond_A": 1.768, "bader_charge_e": -1.42}}, "mean_stress_in_the_plane_GPa": -4.6}, "gap_eV": {"r²SCAN+rVV10": 2.16, "HSE06": 3.52}}}}, "lowest_free_path_found": {"search": "PET-MAD relaxed 10 paths, towards 1 reversed state. The one that was kept, by its r²SCAN+rVV10 top, began as the route by the layered hexagonal structure, taken by single columns. It has 13 high summits in PET-MAD, of which r²SCAN+rVV10 refined 1.", "barrier_meV_per_formula_unit": {"r²SCAN+rVV10": 47.6, "r²SCAN": 44.8, "PBEsol": 44.3, "LDA": 49.7, "HSE06": 44.5}, "r²SCAN+rVV10": {"barrier_eV_per_cell": 2.28, "barrier_over_the_lowest_uniform_one": 0.26, "columns_at_the_top": {"under a fifth of the way": 9, "on their way": 2, "over four fifths of the way": 13}}, "top": {"r²SCAN+rVV10": {"a_A": 3.15, "c_A": 4.896, "c_over_a": 1.554, "mean_u": 0.5159, "least_and_most_buckling_of_a_column_A": [-0.77, 0.8], "volume_per_cation_site_A3": 21.04, "by_element": {"Zn": {"coordination": 3.9, "bond_A": 1.967, "bader_charge_e": 1.29}, "Be": {"coordination": 3.9, "bond_A": 1.691, "bader_charge_e": 1.76}, "O": {"coordination": 3.4, "bond_A": 1.849, "bader_charge_e": -1.41}}, "mean_stress_in_the_plane_GPa": 3.0}, "gap_eV": {"r²SCAN+rVV10": 2.08, "HSE06": 3.41}}}, "changes": {"from": "ZnO with Be on 25% of the cation sites, as a (0001) film at 0% biaxial strain", "the barrier to uniform reversal by the layered hexagonal structure, in meV per formula unit": {"r²SCAN+rVV10": -55.6, "r²SCAN": -48.3, "PBEsol": -50.0, "LDA": -59.3, "HSE06": -45.7, "methods_agree_on_the_sign": "yes"}, "the barrier on the lowest free path found, in meV per formula unit": {"r²SCAN+rVV10": -4.8, "r²SCAN": -1.6, "PBEsol": -2.6, "LDA": -4.6, "HSE06": 5.6, "methods_agree_on_the_sign": "no"}, "the polarisation that reverses by the layered hexagonal structure, in μC/cm²": {"r²SCAN+rVV10": -8.1, "r²SCAN": -7.7, "PBEsol": -7.8, "LDA": -8.2, "methods_agree_on_the_sign": "yes"}}, "r²SCAN+rVV10_structure_at_the_top_by_the_layered_hexagonal_structure": {"cell_A": [[9.451, 0.0, 0.0], [0.0, 10.913, 0.0], [0.0, 0.0, 9.577]], "fractional_positions": {"Zn": "0.0020 0.9875 0.9699; 0.1826 0.2429 0.9790; 0.9898 0.1734 0.2115; 0.1638 0.4282 0.2060; 0.0127 0.9950 0.4731; 0.1783 0.2505 0.4622; 0.0099 0.1633 0.7308; 0.1841 0.4194 0.7321; 0.0017 0.5201 0.9629; 0.0020 0.6706 0.2238; 0.1683 0.9033 0.2112; 0.0124 0.5006 0.4760; 0.1884 0.7479 0.4656; 0.0151 0.6809 0.7140; 0.1939 0.9175 0.7294; 0.3359 0.1585 0.2224; 0.5047 0.4263 0.2204; 0.4801 0.2528 0.4617; 0.3440 0.5045 0.9730; 0.4926 0.7622 0.9593; 0.5074 0.8928 0.2240; 0.4869 0.7451 0.4823; 0.4806 0.9218 0.7162; 0.8205 0.2465 0.9603; 0.6747 0.1746 0.2359; 0.6538 0.0021 0.4744; 0.8362 0.2543 0.4854; 0.6391 0.1799 0.7150; 0.8307 0.4204 0.7261; 0.6496 0.4853 0.9624; 0.8267 0.7559 0.9676; 0.8241 0.9097 0.2214; 0.6535 0.4928 0.4788; 0.8285 0.7474 0.4761; 0.6546 0.6548 0.7272; 0.8240 0.9216 0.7216", "Be": "0.1803 0.7603 0.9750; 0.3492 0.0011 0.9982; 0.4961 0.2321 0.9902; 0.3326 0.9946 0.4451; 0.3331 0.1773 0.7224; 0.4824 0.4162 0.7220; 0.3445 0.6616 0.2109; 0.3330 0.4982 0.4645; 0.3386 0.6617 0.7308; 0.6503 0.0093 0.9706; 0.8302 0.4293 0.2164; 0.6648 0.6545 0.2165", "O": "0.9986 0.9947 0.2074; 0.1677 0.2552 0.2249; 0.0033 0.1668 0.4680; 0.1926 0.4244 0.4738; 0.0086 0.9878 0.7389; 0.1875 0.2443 0.7200; 0.0010 0.1646 0.9780; 0.1661 0.4169 0.9679; 0.9769 0.4950 0.2186; 0.1996 0.7327 0.2364; 0.0053 0.6742 0.4548; 0.1927 0.9228 0.4702; 0.0097 0.5069 0.7231; 0.2000 0.7416 0.7088; 0.0257 0.6990 0.9866; 0.1972 0.9082 0.9736; 0.3411 0.9864 0.2030; 0.5001 0.2550 0.2410; 0.3306 0.1354 0.4542; 0.4721 0.4265 0.4565; 0.3368 0.0379 0.7466; 0.4627 0.2703 0.7112; 0.3555 0.1519 0.9953; 0.4939 0.3777 0.9895; 0.3351 0.5205 0.1981; 0.5073 0.7158 0.2190; 0.3367 0.6352 0.4771; 0.4712 0.9180 0.4670; 0.3579 0.5137 0.7456; 0.4750 0.7462 0.7258; 0.3153 0.6811 0.9706; 0.5037 0.9374 0.9761; 0.6601 0.0033 0.2485; 0.8291 0.2843 0.2161; 0.6602 0.1778 0.4818; 0.8350 0.4256 0.4977; 0.6537 0.0051 0.7011; 0.8298 0.2415 0.7335; 0.6402 0.1560 0.9715; 0.8352 0.4228 0.9497; 0.6880 0.5105 0.2221; 0.8041 0.7352 0.2100; 0.6608 0.6650 0.4992; 0.8349 0.9189 0.4734; 0.6326 0.4750 0.7221; 0.8329 0.7463 0.7369; 0.6560 0.6596 0.9496; 0.7970 0.9358 0.9728"}}, "run_times": ["one route's r²SCAN+rVV10 relaxations and elastic bands in our DFT code, with starts and steps from PET-MAD (96 atoms): 767 s on 8 vCPUs (AMD EPYC 9755).", "a search for paths with PET-MAD, and its r²SCAN+rVV10 saddles in our DFT code, 2 runs (96 atoms): 2,410 to 5,838 s each on 16 vCPUs (AMD EPYC 9755).", "r²SCAN+rVV10 single points in our DFT code, with a search for lower electronic states and Bader charges (96 atoms): 493 s on 8 vCPUs (AMD EPYC 9755).", "the phases, bands and saddle relaxed again in r²SCAN, in our DFT code, with steps from PET-MAD (96 atoms): 493 s on 8 vCPUs (AMD EPYC 9755).", "r²SCAN single points in our DFT code, with a search for lower electronic states (96 atoms): 109 s on 8 vCPUs (AMD EPYC 9755).", "the phases, bands and saddle relaxed again in PBEsol, in our DFT code, with steps from PET-MAD (96 atoms): 419 s on 8 vCPUs (AMD EPYC 9755).", "PBEsol single points in our DFT code, with a search for lower electronic states (96 atoms): 127 s on 8 vCPUs (AMD EPYC 9755).", "the phases, bands and saddle relaxed again in LDA, in our DFT code, with steps from PET-MAD (96 atoms): 280 s on 8 vCPUs (AMD EPYC 9755).", "LDA single points in our DFT code, with a search for lower electronic states (96 atoms): 50 s on 8 vCPUs (AMD EPYC 9755).", "HSE06 single points in our DFT code, with a search for lower electronic states (96 atoms): 29 s on one H100.", "r²SCAN+rVV10 single points in our DFT code, with a search for lower electronic states and Berry phases (96 atoms): 220 s on 8 vCPUs (AMD EPYC 9755).", "r²SCAN single points in our DFT code, with a search for lower electronic states and Berry phases (96 atoms): 183 s on 8 vCPUs (AMD EPYC 9755).", "PBEsol single points in our DFT code, with a search for lower electronic states and Berry phases (96 atoms): 135 s on 8 vCPUs (AMD EPYC 9755).", "LDA single points in our DFT code, with a search for lower electronic states and Berry phases (96 atoms): 138 s on 8 vCPUs (AMD EPYC 9755)."]}